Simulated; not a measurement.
{"formula": "MnFe2Sn3", "space_group": "Cmmm", "property": "orbital make-up of the electronic states", "method": {"name": "r²SCAN, with Löwdin's projections of the states", "program": "our DFT code", "known_error": "In our tests on 61 crystals, our DFT code and VASP agreed within 0.05 eV on a centre and 1 point on a share nine times in ten, but another choice of orbitals often changes a share by 10 to 60% of itself, and typically moves a centre by 0.1 eV, or by 0.3 for an early metal's d and 0.7 for a metal's p."}, "notes": ["Our DFT code projects the states on free atoms' orbitals, made orthogonal by Löwdin's method, and our own script averages over energy, so counts and shares are approximate.", "A shell's centre is the mean energy of the middle 80% of its filled states, over all its element's atoms, and its marks are the means around their 10% and 90% points. Its count includes its share of the bonds, so a formally empty shell has one too.", "Energies are from the Fermi level, and states are counted down to −12 eV, or −17 for Sn 5s and Sn 5p. A shell may have gaps between its marks, so its centre is a mean and needn't be a level. Weight in a distant band can pull a mark far out, and the centre too.", "Densities of states are of both spins, and are converged to about 5%, except beside narrow peaks and in dips. Those at the Fermi level are averaged over about 0.1 eV, so beside a steep edge they take in its tail.", "The rest of the states lies in shells that aren't named, such as most elements' outer s, or in no orbital, as between the atoms. Most metals' empty p shells aren't projected on, so their neighbours' counts and shares take in part of that weight.", "These states are calculated without spin–orbit coupling, which would split Sn 5p.", "The remaining notes are on the crystal's structure and ground state.", "r²SCAN puts the magnetic metals Cr, Fe and Co too low in energy beside many of their compounds, so one that has been made can seem unstable, most of all where that element is among its competing phases. r²SCAN puts grey tin, the reference for Sn, about 0.1 eV per atom too far below white tin, the metal (against the real difference in Mehl et al., arXiv:2010.07168). So a metal's formation energy can be about 0.1 eV too high for each Sn atom, as our fit to measured intermetallics also finds, with a wide scatter. That changes its energy above the hull only where elemental Sn is a competing phase.", "r²SCAN can give a metal moments that are too large, or that the real one lacks, and can choose the wrong order."], "values": {"filled_shells": {"Mn 3d": {"electrons_per_atom": 5.8, "centre_eV": -2.64, "lower_mark_eV": -4.4, "upper_mark_eV": -0.9}, "Fe 3d": {"electrons_per_atom": 6.8, "centre_eV": -2.63, "lower_mark_eV": -4.4, "upper_mark_eV": -0.8}, "Sn 5s": {"electrons_per_atom": 1.5, "centre_eV": -7.9, "lower_mark_eV": -10.3, "upper_mark_eV": -3.5}, "Sn 5p": {"electrons_per_atom": 2.9, "centre_eV": -3.49, "lower_mark_eV": -7.3, "upper_mark_eV": -1.0}}, "states_at_the_fermi_level_per_eV_per_atom": 0.62, "mean_states_per_eV_per_atom_in_ranges_from_the_fermi_level": {"−1.5 to 0 eV": 0.68, "−0.3 to 0 eV": 0.6, "0 to 0.3 eV": 0.54, "0 to 1.5 eV": 0.65}, "shares_at_the_fermi_level_percent": {"Fe 3d": 47, "Sn 5p": 25, "Mn 3d": 16, "Sn 5s": 6, "the rest": 6}, "states_at_the_fermi_level_per_eV_per_atom_of_its_element": {"Mn 3d": 0.6, "Fe 3d": 0.88, "Sn 5s": 0.07, "Sn 5p": 0.31}}, "structure": {"cell": {"a": 5.326, "b": 9.321, "c": 4.519}, "sites": [["Mn", "2a", 0, 0, 0], ["Fe", "4e", 0.25, 0.25, 0], ["Sn", "2b", 0.5, 0, 0], ["Sn", "4j", 0, 0.1681, 0.5]], "relaxed_in": "r²SCAN", "starting_structure": "a calculated one from the Open Quantum Materials Database"}, "ground_state": {"method": "r²SCAN", "program": "our DFT code", "energy_above_hull_meV_per_atom": 40, "magnetic_order": "ferromagnetic"}, "notes_on_the_results": {"notes": ["Within 1.5 eV of the Fermi level the density of states, per eV and atom and averaged over about 0.1 eV, is highest (1.04) at −1.25 eV. Within 1.5 eV of the Fermi level it is lowest (0.38) at +0.50 eV."]}, "run_times": {"this_property": ["Our DFT code, r²SCAN single point with density of states (6 atoms, 8×8×8 k-mesh, 2,940-point k-mesh for the density of states, spin-polarised): 38 s on 16 vCPUs (AMD EPYC)."]}}